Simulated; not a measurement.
{"formula": "TlCrTeO6", "space_group": "P-31c", "property": "effective masses", "method": {"name": "r²SCAN without spin–orbit coupling or phonons, as the bare bands' conductivity masses, averaged over each edge's carriers at 300 K", "program": "The DFT code and BoltzTraP2 26.3.1", "known_error": "We have no test on magnets or on bands as narrow as its holes', whose masses depend strongly on the functional, and whose real carriers often hop as small polarons."}, "notes": ["A carrier's mass is the harmonic mean over directions.", "The distance to the next band is the least at one k-point, among the states within 0.1 eV of the edge.", "The masses are averaged over magnetic domains.", "The moments are held in their order, which a real crystal may have lost at 300 K. Another order, even of nearly the same energy, can halve or double a heavy mass.", "The remaining notes are on the crystal's structure and ground state.", "r²SCAN can choose the wrong magnetic order, or give one to a crystal that really has none."], "caution": "Some of these results are doubtful; see the notes after them.", "structure": {"cell": {"a": 5.147, "c": 9.454}, "sites": [["Tl", "2b", 0, 0, 0], ["Cr", "2c", "1/3", "2/3", 0.25], ["Te", "2d", "2/3", "1/3", 0.25], ["O", "12i", 0.0058, 0.3679, 0.6382]], "relaxed_in": "r²SCAN", "starting_structure": "a calculated one from the Open Quantum Materials Database"}, "values": {"electron_mass_mₑ": 0.32, "electron_masses_by_direction_mₑ": {"in the ab plane": 0.33, "along c": 0.29}, "electron_density_of_states_mass_mₑ": 0.31, "effective_density_of_conduction_states_at_300_K_per_cm3": 4.3e+18, "distance_to_the_next_conduction_band_of_its_spin_eV": 1.45, "hole_mass_mₑ": 6.7, "hole_masses_by_direction_mₑ": {"in the ab plane": 5.0, "along c": 19}, "hole_density_of_states_mass_mₑ": 9.6, "effective_density_of_valence_states_at_300_K_per_cm3": 7.4e+20, "distance_to_the_next_valence_band_of_its_spin_eV": 0.0}, "ground_state": {"method": "r²SCAN", "program": "dft", "energy_above_hull_meV_per_atom": 0, "magnetic_order": "antiferromagnetic"}, "notes_on_the_results": {"notes": ["The gap of these bands, 0.30 eV, is well under HSE06's, 1.72, but HSE06 can overstate the gaps of such compounds, so either may be the nearer.", "The real crystal may be a metal, without these band edges.", "The magnetic cell is twice as large as the crystal's primitive cell. That folds the bands, so the next band can be the same one, brought from another wavevector.", "The remaining notes are on the crystal's structure and ground state.", "The ground state's band edges weren't searched for again with spin–orbit coupling, so its gap with that may be too wide.", "Without a U, the gap in r²SCAN of a compound with moments on an open d shell can be several times too narrow."]}, "run_times": {"this_property": ["r²SCAN single point with band energies, 6 runs (36 atoms, 128 k-points, spin-polarised): from 84 s (bands at 51 k-points) to 4.0 min (bands at 320 k-points) on 16 vCPUs (Intel Xeon), summing to 14 min.", "BoltzTraP2, band interpolation and Boltzmann transport (36 atoms, 14 bands, 433 irreducible k-points): 18 s on 4 vCPUs (Intel Xeon).", "Together these used 3.7 vCPU-hours."]}}